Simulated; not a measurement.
{"formula": "Y8PdTe4Se3", "space_group": "R-3m", "property": "optical response and colour of a metal", "method": {"name": "r²SCAN+rVV10", "program": "dft", "known_error": "In our tests on 21 metals, its reflectance near 633 nm missed the measured one by 4 percentage points in the median, but by 19 to 28 in copper, TiN and AuAl₂, and in an earlier test by 38 in VN."}, "notes": ["The spectrum is that of independent particles, without local fields or spin–orbit coupling. The free electrons' damping isn't calculated, but taken as 0.1 eV. The transitions between bands are smeared by 0.1 eV, and their lifetimes, which would smooth peaks and dips, are left out.", "A reflectance is a flat surface's at normal incidence, and the colour is that of its mirror reflection in daylight. They and ε are means over polarisations. The film is free-standing and has that mean ε, and the sunlight is AM1.5G. The sphere is far smaller than the wavelength, and a value for a range is a mean over photon energy. The dip is the lowest clear local minimum from 390 to 750 nm, and its place is only rough.", "The lowest plasmon is taken as the first energy at which ε₁ rises through zero with an ε₂ under 2, or under 5 if that zero is sharp. The strongest peak of energy loss can lie far higher. Over 8 eV ε₁ often grazes zero, so the plasmon can be many eV wide, and another zero could have counted. Its energy hasn't been tested against measurement."], "values": {"unscreened_plasma_energy_of_free_electrons_eV": 2.37, "polarisation_of_plasmon_and_onset": "none, as they are those of the mean ε", "lowest_plasmon_eV": 15.85, "interband_onset_eV": null, "reflectance_percent": {"450 nm": 25, "550 nm": 26, "633 nm": 34, "650 nm": 36}, "permittivity_at_633_nm": {"ε1": 0.31, "ε2": 6.3}, "dip_in_reflectance": {"wavelength_nm": 390, "reflectance_percent": 20}, "interband_ε2": {"0.5 eV": 43, "0.75 eV": 38, "1 eV": 23, "1.25 eV": 12, "1.5 eV": 9.2, "2 eV": 6.1, "3 eV": 4.8, "5 eV": 9.1}, "colour_CIELAB": {"L*": 59, "a*": 8, "b*": 4, "C*": 9}, "sunlight_absorbed_by_an_opaque_piece_percent": 56, "daylight_through_a_10_nm_film_percent": 59, "width_of_hyperbolic_range_eV": 0.0, "absorption_of_a_small_sphere_in_water_um2_per_um3": {"400 to 700 nm": 22, "700 to 1350 nm": 12}, "mean_interband_ε2_from_800_to_2500_nm": 24}, "structure": {"cell": {"a": 8.391, "c": 20.944}, "sites": [["Y", "6c", 0, 0, 0.2588], ["Y", "18h", 0.1599, 0.8401, 0.0731], ["Pd", "3a", 0, 0, 0], ["Te", "3b", 0, 0, 0.5], ["Te", "9d", 0.5, 0, 0.5], ["Se", "9e", 0.5, 0, 0]], "relaxed_in": "r²SCAN+rVV10", "starting_structure": "a calculated one from the Alexandria database"}, "ground_state": {"method": "r²SCAN+rVV10", "program": "dft", "energy_above_hull_meV_per_atom": 25, "magnetic_order": "none"}, "notes_on_the_results": {"notes": ["The free electrons' plasma energy is 2.37 eV (2.3 across c and 2.4 along c). The mean ε₁ first rises through zero at 1.92 eV, but with an ε₂ of 6.4 that is too damped to count as a plasmon. The lowest zero that is sharp, or has little loss, is the plasmon at 15.85 eV.", "Up to 8 eV, the mean ε₂ of the transitions between bands has a local peak of 9.2 at 4.9 eV. It is already over 1 at 0.3 eV, the lowest energy that is looked at, so no onset is given. A clear window, in which it stays under 1 just above the plasmon, is looked for only where the plasmon lies under 5 eV.", "At 633 nm, by axis, ε is −0.38 + 5.6i across c and 1.7 + 7.6i along c.", "Between 0.5 and 5 eV, a small sphere of it in water absorbs with its most prominent peak at 1.89 eV, where its cross-section for each volume is 25 μm² per μm³ and ε is −1.1 + 6.1i for the polarisation that absorbs most. By 5 eV that cross-section has risen further, to 38. The sphere's plasmon needs ε₁ near −3.5 and a small ε₂.", "From 1.75 eV to 2.00 eV, ε₁ is negative for one polarisation and positive for another, and that is the widest of several such stretches. But to count as hyperbolic it has to be larger in size than ε₂ in both, and no such range is 0.05 eV wide. Within that stretch it comes nearest at 1.88 eV, where ε is −1.2 + 6.1i across c and 1.4 + 7.2i along c."]}, "run_times": {"this_property": ["r²SCAN+rVV10 single point with independent-particle optics (16 atoms, 196 k-points, 273 bands, k·p interpolation between the k-points): 80 s on 16 vCPUs (AMD EPYC)."]}}